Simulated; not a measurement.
{"property": "capture of carriers at a defect's level", "host": "zinc-blende GaAs", "formula": "GaAs", "space_group": "F-43m", "defect": "Na on a site of Ga", "symbol": "Na_Ga", "level": "(0/-1)", "series": ["Capture at the levels of Na_Ga in zinc-blende GaAs", "Capture at the (0/-1) level of Na_Ga in zinc-blende GaAs, alone and with a neighbouring defect", "Capture at the (0/-1) level of defects on a site of Ga in zinc-blende GaAs", "Capture at the (0/-1) level of Na on a cation's site, in several hosts"], "method": "Every value is calculated by DFT, and not measured, in our plane-wave PAW DFT code. Each is under its method's name: the screened hybrid HSE06; DD-r²SCAN, which is r²SCAN with a share of 1/ε∞ = 0.086 of unscreened exact exchange; the middle-range hybrid HISS; or plain r²SCAN, whose gap is too narrow. The cell has 216 sites, on r²SCAN's lattice, with one mean-value k-point and smooth cutoffs centred on 300 eV (HSE06 and HISS) and 360 eV (DD-r²SCAN and r²SCAN). The defect's runs and the band edges take large frozen cores for As. Each charge's start came from a search of many sites, shapes and spins in r²SCAN and HSE06. HSE06 relaxed those starts. To find two states that a downhill path joins, one charge's structure is then given the other charge and relaxed. Each method relaxed both states at those spins, and followed each along the line through the minima, with closed shells kept unpolarised. Lower electronic states were searched for at both minima's structures, and not at the other points. The points take a looser SCF tolerance than the default, which moved a test's energy by under 0.2 meV. Where the carrier leaves its orbital on the defect, the difference of the two curves is extended as a straight line. Levels have Kumagai and Oba's correction (Phys. Rev. B 89, 195205), and count from that method's own band edges. The ions beyond the cell are added, as a second vibration that a point charge displaces, to the relaxation energies, Huang–Rhys factors, light, barriers and cross-sections. Cross-sections follow Alkauskas, Yan and Van de Walle (Phys. Rev. B 90, 075202), on each method's anharmonic curves. All take HSE06's electron–phonon coupling with the bands within 26 meV of the edge, uncorrected for the cell's charge, and a point charge's Sommerfeld factor at HSE06's harmonic mean mass. That analysis is by our own code. There is no spin–orbit coupling, dispersion term, vibrational entropy or narrowing of the gap by vibrations.", "lab_check": {"result": "This kind missed most of the marks that were set before it was compared with measurements. Only its levels passed. The figures are HSE06's, mostly for Si, Ge and GaN, and no gate oxide or silicon nitride was checked.", "levels": "Passed in HSE06 and DD-r²SCAN, and missed in the other two. 55 of 57 were found, and missed by 0.13 eV on average (10% of the gap), and by up to 0.67. DD-r²SCAN's missed by 0.13, HISS's by 0.18 and r²SCAN's by 0.28. Differences within a host missed by 0.14 eV, which is 90% of their mean size, though those over 0.2 eV had the right sign in 93% of pairs. The only three in oxides (Ga₂O₃ and ZnO) were all about 0.4 eV too shallow (34 to 71% of their depth). HSE06's gaps of GaN and AlN are 8% too narrow, and the other hybrids' 5 to 16% too wide. Oxides' gaps may be further off.", "relaxation_energies": "Missed. 20 were too large by 0.17 eV on average (53% of the measured mean), as an offset and not a factor, and the other hybrids' were larger still. In GaN about 0.07 eV of that comes from how the measured ones are defined. Changes within a host were good to 28%, and those over 0.1 eV had the right sign in 96% of pairs. Ten phonon energies were 37% too low, largely as they leave out the ions beyond the cell.", "light": "Missed. All 16 energies were too low, by 0.45 eV on average (17%; DD-r²SCAN's missed by 12% and HISS's by 11%) and by up to 1.3 in ZnO, though changes over 0.2 eV within a host all had the right sign. Ten widths in GaN were within 11% on average, but their order was unreliable.", "cross_sections": "Missed badly. 30 of 44 got a value. The 16 that release under three times their relaxation energy were off by a median factor of 10, and by up to 10⁵. The other 14 were off by a median factor of about 6,000, and by up to 10¹⁰ or more, nearly all too low, as were all 7 at attractive centres.", "barriers": "Missed. The cross-sections' own had a value for only 11, which missed by 0.02 eV on average, or as much as their size. Of the 16 classical barriers on the curves, 8 were under 0.1 eV, and the rest were 0.12 to 2.3 eV. So a high barrier or a small cross-section here doesn't show that the real capture is slow."}, "known_error": "A random sample, of 69 levels of 25 defects, was repeated in HSE06 in a cell about twice as large, at one k-point. In gaps over 2 eV the levels moved by 0.3% of the gap on average, the relaxation energies by 1.5% of their mean and the barriers by 5% of theirs. In narrower gaps those were 1.3%, 7% and 27%, the last mostly in a few cases. Cross-sections typically moved under twofold, but at worst by over 10⁵ (in Ge). By the later, fuller set of those repeats, about one in nine distances between the minima, and one in seven Huang–Rhys factors, moved by 10% or more. Searching 26 crossings in all coordinates changed their barriers by about 20% of their mean, and lowered 5 by over 0.1 eV. In a small cell, VASP's HSE06 repeated 172 sums of the two relaxation energies to 0.3% of their mean in the wider gaps, and to 0.5% in the narrower. In one more it ended in another electronic state, and was 55% higher. A barrier that rests on an extended curve is rough. Searching 47 defects again, with three times the random moves, found a state that was over 0.1 eV lower at 5 of their 154 stable charges (3%), all in oxides.", "definitions": "Q is the mass-weighted distance along the straight line from the higher charge's minimum (x = 0) to the lower's (x = 1). A charge's relaxation energy is its energy at the other's structure above its own minimum. Its phonon energy is from the cell's curvature along Q about that minimum, and its Huang–Rhys factor counts the phonons in its relaxation. A barrier on the curves is the least classical energy at which the two states meet, with the carrier at its band's edge. Tunnelling or a crossing off the line can make a real activation energy far lower, and a repulsive centre's field adds to it. Marcus's is (released − λ)²/4λ, for the mean relaxation energy λ, where the two are within twofold. A capture is inverted if it releases more than the final charge's relaxation energy. Light's energies are vertical ones, between the level and that band's edge. They're given where they lie in the gap and both charges keep the carrier on the defect, and don't show that it glows. A width is at half height, for a Gaussian. It takes one vibration along the line for all those in the cell, and so is narrower than they would give wherever soft and stiff ones both take part. A cross-section is for direct capture by many phonons alone, into one final structure, and is the coefficient over √(3kT/m), with the density-of-states mass. It leaves out capture through excited or hydrogen-like states, other vibrations, Auger capture and light, so a real one can be far larger. The carrier is taken to be in its band, though many oxides trap holes by themselves. A host's atom between the sites, with an empty site beside it, has sometimes just swung aside by about 1 Å, with its bonds whole. A small v is a vacancy.", "notes_with_values_in_HSE06_unless_they_name_another_method": ["Some of these results are doubtful; see the notes after them."], "band_gap_eV": {"HSE06": 1.35, "DD-r²SCAN": 1.35, "HISS": 1.72, "r²SCAN": 0.96}, "level_above_valence_band_eV": {"HSE06": 0.2, "DD-r²SCAN": 0.22, "HISS": 0.32, "r²SCAN": 0.11}, "distance_between_the_minima_u½Å": {"HSE06": 5.01, "DD-r²SCAN": 4.37, "HISS": 4.63, "r²SCAN": 3.61}, "longest_move_of_an_atom_Å": {"HSE06": 0.43, "DD-r²SCAN": 0.37, "HISS": 0.4, "r²SCAN": 0.29}, "part_of_each_relaxation_energy_from_ions_beyond_the_cell_eV": 0.01, "states": [{"charge": 0, "net_spin_μB": 0, "structure_in_HSE06": "One Na lies 0.42 Å from a 4-fold site of Ga, with 4 As at 2.69 to 2.72 Å.", "relaxation_is_a_rough_one_from_an_extended_curve_in": "HSE06, HISS and r²SCAN", "relaxation_energy_eV": {"HSE06": 0.19, "HISS": 0.29, "r²SCAN": 0.06}, "phonon_energy_meV": {"HSE06": 9, "HISS": 11, "r²SCAN": 5}, "Huang_Rhys_factor": {"HSE06": 20.0, "HISS": 25.0, "r²SCAN": 8.2}}, {"charge": -1, "net_spin_μB": 1, "structure_in_HSE06": "One Na lies 0.38 Å from a 4-fold site of Ga, with 4 As at 2.65 to 2.68 Å.", "relaxation_energy_eV": {"DD-r²SCAN": 0.17, "HISS": 0.3}, "phonon_energy_meV": {"HSE06": 10, "HISS": 12, "r²SCAN": 9}, "Huang_Rhys_factor": {"HSE06": 21.0, "HISS": 25.0, "r²SCAN": 7.7}}], "electron_capture": {"reaction": "Na_Ga(0) + e⁻ → Na_Ga(-1)", "centre": "neutral", "energy_released_eV": {"HSE06": 1.15, "DD-r²SCAN": 1.12, "HISS": 1.4, "r²SCAN": 0.85}, "barrier_rests_on_an_extended_curve_in": "HSE06, HISS and r²SCAN", "barrier_on_the_curves_eV": {"HSE06": "over 1.8", "HISS": "over 2.0", "r²SCAN": "over 2.5"}, "Marcus's_barrier_eV": {"HSE06": 1.11, "HISS": 1.03, "r²SCAN": 2.25}, "emitted_light_eV": {"HSE06": 0.93, "DD-r²SCAN": 0.95, "HISS": 1.1, "r²SCAN": 0.77}, "its_width_at_0_K_eV": {"HISS": 0.12}, "no_cross_section": "No usable electron–phonon coupling was obtained."}, "hole_capture": {"reaction": "Na_Ga(-1) + h⁺ → Na_Ga(0)", "centre": "attractive", "energy_released_eV": {"HSE06": 0.2, "DD-r²SCAN": 0.22, "HISS": 0.32, "r²SCAN": 0.11}, "barrier_rests_on_an_extended_curve_in": "HSE06, HISS and r²SCAN", "barrier_on_the_curves_eV": {"HSE06": 0.0, "HISS": 0.0, "r²SCAN": 0.02}, "Marcus's_barrier_eV": {"HSE06": 0.0, "HISS": 0.0, "r²SCAN": 0.01}, "absorbed_light_that_frees_the_carrier_eV": {"HSE06": 0.42, "DD-r²SCAN": 0.39, "HISS": 0.62, "r²SCAN": 0.19}, "no_cross_section": "No usable electron–phonon coupling was obtained."}, "agreement_between_methods": {"the_level_lies": {"in the gap's lower half": "HSE06, DD-r²SCAN, HISS and r²SCAN"}, "the_electron's_capture_is": {"inverted": "HSE06, HISS and r²SCAN"}, "the_hole's_capture_is": {"inverted": "HSE06, HISS and r²SCAN"}, "range_of_λ_among_the_hybrids_as_percent_of_its_mean": 38}, "atoms_in_HSE06": {"orbital_that_takes_the_carrier": "By Löwdin's projections at x = 0.5 and one k-point, which can make like atoms differ, it has 37% on As4 (mostly p), 6% on As2 (mostly p) and 6% on As5 (mostly p), and 21% on the half of the atoms that is furthest from the defect.", "bonds_and_near_distances_that_change_most_Å_from_0_to_-1": ["As4–Na1 2.717 → 2.652", "As2–Na1 2.698 → 2.652", "As4–Ga1 2.437 → 2.396", "As1–Na1 2.691 → 2.653", "As3–Na1 2.717 → 2.681", "As4–Ga2 2.434 → 2.399"], "columns": "atom | place at x = 0, in Å from the defect's middle | move to x = 1, in Å | moments at x = 0 and 1, in μB | Bader charges likewise", "nearest_atoms": ["Na1 | 0.00 0.00 0.00 | 0.22 0.20 -0.21 | 0.00 0.04 | 0.78 0.78", "As1 | -1.41 1.81 -1.41 | -0.04 0.05 -0.03 | 0.00 0.01 | -0.89 -0.89", "As2 | 1.42 1.81 1.42 | 0.03 0.06 0.03 | 0.00 0.02 | -0.87 -0.89", "As3 | 1.70 -1.26 -1.70 | 0.06 -0.09 -0.06 | 0.48 0.52 | -0.77 -0.77", "As4 | -1.70 -1.26 1.70 | 0.25 0.22 -0.26 | -0.48 0.02 | -0.77 -0.89", "Ga1 | -2.91 -2.45 -0.04 | 0.05 0.04 0.12 | -0.02 0.00 | 0.79 0.80", "Ga2 | 0.03 -2.46 2.91 | -0.11 0.06 -0.06 | -0.02 0.00 | 0.80 0.80", "Ga3 | -2.90 0.48 2.90 | 0.07 -0.11 -0.07 | -0.01 0.00 | 0.80 0.81", "As5 | -4.29 -3.87 1.43 | 0.00 0.00 0.00 | -0.06 0.00 | -0.79 -0.81"]}, "curves_in_HSE06": {"columns": "x | Q in u½Å | the cell's energy in eV above its own minimum, of Na_Ga(0) | of Na_Ga(-1). Brackets mark a point that the curve leaves out, as one charge's electrons are changing their state there or before it, and a dash one that wasn't obtained.", "points": ["-2.54 | -12.75 | 2.388 | –", "-1.94 | -9.74 | 1.420 | (1.661)", "-1.38 | -6.92 | 0.653 | (0.890)", "-0.71 | -3.54 | 0.147 | (0.390)", "0.00 | 0.00 | 0.000 | (0.203)", "0.25 | 1.25 | 0.013 | 0.136", "0.50 | 2.51 | 0.044 | 0.067", "0.75 | 3.76 | (0.078) | 0.018", "1.00 | 5.01 | (0.106) | 0.000", "1.71 | 8.55 | (0.296) | 0.172", "2.29 | 11.48 | (0.736) | 0.629", "2.87 | 14.38 | – | 1.410", "3.49 | 17.47 | – | 2.577"]}, "host_crystal": {"primitive_cell_Å": ["2.8340 -2.8341 0.0000", "-2.8340 0.0000 -2.8340", "2.8340 2.8341 0.0000"], "supercell_matrix": [[3, 6, 3], [3, 0, 3], [3, 0, -3]], "nearest_image_Å": 17, "means_over_directions_in_r²SCAN": {"optical_permittivity": 11.67, "static_permittivity": 13.6, "mean_longitudinal_optical_phonon_meV": 36}, "masses_of_one_band_and_valley_in_HSE06": {"electron": {"density_of_states": 0.061, "harmonic_mean": 0.061}, "hole": {"density_of_states": 0.58, "harmonic_mean": 0.13}}}, "notes_on_the_results": {"notes_with_values_in_HSE06_unless_they_name_another_method": ["In the search for starts Na_Ga(0) had another spin within 0.1 eV, so its spin is undecided.", "Na_Ga(0) has opposed moments, and may be a broken-symmetry stand-in for its true spin state.", "In HSE06, HISS and r²SCAN Na_Ga(-1) changes its electronic state on the way to the conduction band, probably as its remaining hole hops to the carrier's atom. Its curve is extended from before that change.", "In DD-r²SCAN the two states didn't keep one localised orbital and their own minima along the line, so there are no curves.", "In r²SCAN part of the carrier's orbital lies far from the defect's middle, so its values may depend on the cell's size.", "In this host bonds that should be equal can come out slightly unequal. "]}, "run_times": ["HSE06 relaxation and search for lower electronic states in our DFT code, 3 runs (216 atoms): 31 to 38 s each on one H100.", "HSE06 in our DFT code: both charges' relaxations, the points of both curves, and the searches for lower electronic states (216 atoms): 295 s on one H100.", "HSE06 relaxation of the perfect supercell, and band edges in the primitive cell, in our DFT code (216 atoms): 13 s on one H200.", "HSE06 electron–phonon couplings with the band edges in our DFT code (216 atoms): 125 s on one H100.", "DD-r²SCAN in our DFT code: both charges' relaxations, the points of both curves, and the searches for lower electronic states (216 atoms): 420 s on one H100.", "DD-r²SCAN relaxation of the perfect supercell, and band edges in the primitive cell, in our DFT code (216 atoms): 17 s on one H100.", "HISS in our DFT code: both charges' relaxations, the points of both curves, and the searches for lower electronic states (216 atoms): 422 s on one H100.", "HISS relaxation of the perfect supercell, and band edges in the primitive cell, in our DFT code (216 atoms): 24 s on one H100.", "r²SCAN in our DFT code: both charges' relaxations, the points of both curves, and the searches for lower electronic states (216 atoms): 2,963 s on 32 vCPUs (AMD EPYC 9755).", "r²SCAN relaxation of the perfect supercell, and band edges in the primitive cell, in our DFT code (216 atoms): 34 s on 32 vCPUs (AMD EPYC)."]}